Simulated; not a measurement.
{"formula": "Ba3As2P", "space_group": "P-62m", "property": "Seebeck coefficient against doping and temperature", "of": {"carriers": "electrons"}, "method": {"name": "Boltzmann equation at a constant relaxation time, on r²SCAN's bands with spin–orbit coupling and without rVV10", "program": "The DFT code and BoltzTraP2 26.3.1", "known_error": "In our tests on 18 doped crystals with gaps under 1 eV in r²SCAN, it missed 76 measured coefficients by 24 μV/K in the median, and nine in ten by under 100."}, "notes": ["The undoped values hang on the gap, and the coefficient above all on the assumption that electrons and holes have the same relaxation time. At 300 K they hold only for a perfect crystal, since a real one's defects can outnumber so few carriers.", "Each mass is that of one parabolic band with as many electrons and the same conductivity or Seebeck coefficient. Those are of the electrons alone, and count the undoped crystal's own among them.", "While one sign of carrier conducts, the coefficient depends on how the relaxation time changes with energy, and not on its length. The second set of values has scattering in proportion to the density of states, which in doped crystals missed measurements by more, nearly always falling short, and sometimes had the wrong sign.", "Doping only moves the Fermi level in the static crystal's bands, which is crude at 10²¹ per cm³. Phonon drag and polarons are left out, and whether the crystal can be so doped or so heated isn't calculated."], "caution": "Some of these results are doubtful; see the notes after them.", "structure": {"cell": {"a": 8.61, "c": 6.492}, "sites": [["Ba", "3f", 0.2983, 0, 0], ["Ba", "3g", 0.6453, 0, 0.5], ["As", "4h", "1/3", "2/3", 0.1951], ["P", "2e", 0, 0, 0.3267]], "relaxed_in": "r²SCAN+rVV10", "starting_structure": "a calculated one from the Open Quantum Materials Database"}, "values": {"net_doping_per_cm3": [1e+18, 1e+19, 1e+20, 1e+21], "seebeck_coefficient_microvolt_per_K": {"300 K": [-398, -209, -74, -25], "600 K": [-486, -306, -140, -49], "900 K": [-369, -348, -193, -72]}, "seebeck_coefficient_with_scattering_by_density_of_states_microvolt_per_K": {"300 K": [-344, -158, -33, 1], "600 K": [-426, -238, -73, 1], "900 K": [-343, -278, -112, -1]}, "seebeck_coefficient_by_axis_microvolt_per_K": {"a": {"300 K": [-390, -201, -61, -29], "600 K": [-455, -284, -110, -37], "900 K": [-251, -295, -152, -63]}, "c": {"300 K": [-400, -211, -77, -25], "600 K": [-493, -311, -146, -50], "900 K": [-394, -358, -199, -73]}}, "conductivity_over_relaxation_time_1e18_per_ohm_m_s": {"300 K": [0.093, 0.91, 8.1, 50], "600 K": [0.09, 0.84, 7.6, 48], "900 K": [0.38, 0.87, 6.9, 44]}, "conductivity_over_relaxation_time_by_axis_1e18_per_ohm_m_s": {"a": {"300 K": [0.029, 0.28, 2.1, 4.7], "600 K": [0.025, 0.23, 1.8, 5.1], "900 K": [0.1, 0.21, 1.5, 5.3]}, "c": {"300 K": [0.22, 2.2, 20, 140], "600 K": [0.22, 2.0, 19, 130], "900 K": [0.95, 2.2, 18, 120]}}, "undoped_seebeck_coefficient_microvolt_per_K": {"300 K": -659, "600 K": -479, "900 K": -363}, "undoped_seebeck_coefficient_with_scattering_by_density_of_states_microvolt_per_K": {"300 K": -905, "600 K": -518, "900 K": -350}, "undoped_seebeck_coefficient_by_axis_microvolt_per_K": {"a": {"300 K": -346, "600 K": -334, "900 K": -229}, "c": {"300 K": -761, "600 K": -517, "900 K": -393}}, "undoped_conductivity_over_relaxation_time_1e18_per_ohm_m_s": {"300 K": 2.1e-05, "600 K": 0.024, "900 K": 0.35}, "undoped_conductivity_over_relaxation_time_by_axis_1e18_per_ohm_m_s": {"a": {"300 K": 7.8e-06, "600 K": 0.0075, "900 K": 0.094}, "c": {"300 K": 4.8e-05, "600 K": 0.058, "900 K": 0.86}}, "undoped_carriers_of_each_sign_per_cm3": {"300 K": 180000000000000.0, "600 K": 2.6e+17, "900 K": 4.3e+18}, "fermi_level_above_the_conduction_band_bottom_eV": {"300 K": [-0.05, 0.02, 0.15, 0.45], "600 K": [-0.16, -0.04, 0.12, 0.44], "900 K": [-0.19, -0.12, 0.08, 0.41]}, "conductivity_mass_in_electron_masses": {"300 K": [0.3, 0.31, 0.35, 0.57], "600 K": [0.33, 0.34, 0.37, 0.59], "900 K": [0.38, 0.38, 0.41, 0.65]}, "seebeck_mass_in_electron_masses": {"300 K": [0.47, 0.48, 0.55, 0.84], "600 K": [0.53, 0.53, 0.6, 0.82], "900 K": [0.6, 0.6, 0.65, 0.83]}, "highest_power_factor_over_relaxation_time_1e10_W_per_m_K2_s": {"300 K": 4.7, "600 K": 16, "900 K": 29}, "doping_at_that_power_factor_per_cm3": {"300 K": 4e+19, "600 K": 2e+20, "900 K": 3e+20}, "seebeck_coefficient_at_that_power_factor_microvolt_per_K": {"300 K": -123, "600 K": -97, "900 K": -126}, "with_a_coefficient_of_at_least_100_microvolt_per_K": {"highest_power_factor_over_relaxation_time_1e10_W_per_m_K2_s": {"600 K": 16}, "doping_at_that_power_factor_per_cm3": {"600 K": 2e+20}, "seebeck_coefficient_at_that_power_factor_microvolt_per_K": {"600 K": -100}}, "gap_of_these_bands_eV": 0.58}, "ground_state": {"method": "r²SCAN+rVV10", "program": "dft", "energy_above_hull_meV_per_atom": 9, "magnetic_order": "none"}, "notes_on_the_results": {"notes": ["The undoped crystal's own electrons and holes change the coefficient by 10 μV/K or more up to 10¹⁸ per cm³ at 600 K and up to 10¹⁹ at 900 K, and the second set's often at heavier doping and lower temperature too. Those values hang on the gap, and on giving electrons and holes the same relaxation time. r²SCAN usually makes a gap too narrow. HSE06 gives these bands a gap of 0.91 eV.", "The bands have a gap of 0.58 eV, against a gap of 0.64 eV without spin–orbit coupling.", "Within 0.3 eV of their bottom, the conduction bands have minima at A (one valley). Valleys with a barrier of under 15 meV between them count as one. Where two bands cross, the interpolation can make the crossing look like a valley.", "The sums count the calculated bands' states within 1.2 eV of the band edges, with BoltzTraP2's limit on the Fermi function's argument (fd._FD_XMAX) set to 60. For the second set, our script finds the mean squared velocity at each energy in bins of 0.005 meV, on up to eight randomly shifted k-meshes.", "BoltzTraP2 interpolated the bands from 115 k-points that symmetry leaves distinct, and misses further points near the edges by about 2 meV. As a check, the sums were repeated with those further points in the interpolation, with other random shifts. That changes the given tables of Seebeck coefficients and conductivities by 4% or less, with a coefficient's size taken as at least 86 μV/K and at most 500.", "The values without an axis are for grains of all orientations side by side. It can conduct under 5% as well in the plane of a and b as it does at best, so the coefficient there is of little use, and a few carriers of the other sign can set it.", "The highest power factor is sought among the dopings of 10¹⁷ to 10²¹ per cm³ that give the coefficient the carriers' own sign, and leave the Fermi level within 0.5 eV of the gap. At 600 K its coefficient is under 100 μV/K in size, so the carriers' own conduction of heat would leave a poor thermoelectric.", "The remaining notes are on the crystal's structure and ground state.", "At its size, the gap in r²SCAN+rVV10 is typically 20 to 40% too narrow, by our tests, and can be under half the real one."]}, "run_times": {"this_property": ["r²SCAN single point, 2 runs (12 atoms): 19 s (36 k-points) and 37 s (150 k-points) on 4 vCPUs (AMD EPYC).", "r²SCAN single point with band energies (12 atoms, 80 k-points, bands at 64 k-points): 19 s on 16 vCPUs (AMD EPYC).", "r²SCAN single point with band energies, 2 runs (12 atoms, 80 k-points): 16 s (bands at 6 k-points) and 18 s (bands at 13 k-points) on 4 vCPUs (AMD EPYC).", "r²SCAN+SOC single point with band energies, 4 runs (12 atoms, 80 k-points): from 14 s (bands at 3 k-points) to 62 s (bands at 76 k-points) on 16 vCPUs (AMD EPYC), summing to 2.6 min.", "BoltzTraP2, band interpolation and Boltzmann transport, 2 runs (12 atoms, 22 bands): 28 s (115 irreducible k-points) and 33 s (151 irreducible k-points) on 4 vCPUs (Intel Xeon).", "BoltzTraP2, band interpolation and search for valleys (12 atoms, 22 bands, 115 irreducible k-points): 5 s on 4 vCPUs (Intel Xeon).", "Together these used 57 vCPU-minutes."]}}